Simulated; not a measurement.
{"material": "monolayer WSSe (Se side down) on TiS₂", "family": "contacts to monolayer semiconductors", "design": {"channel": "Se-down-WSSe", "contact": "TiS2", "face": null}, "system": "monolayer WSSe (Se side down) on TiS₂", "channel": "WSSe (Se side down)", "contact": "TiS₂", "contact_structure": "1T", "contact_face": "(0001)", "method": "One unstrained sheet on a slab of the contact, relaxed in r²SCAN+rVV10 by our DFT code, with 0.1 eV of Gaussian smearing, from a structure that the learned potential PET-MAD had chosen and relaxed. The free sheet's HSE06 band edges, with spin–orbit shifts from r²SCAN in VASP, are placed by the electrostatic potential at the sheet's innermost atoms. The values are the cells' weighted mean.", "check_against_measurements": {"summary": "Against published spectra of 18 monolayers on clean conductors (such as those of Bruix et al.), hole barriers were 0.20 eV off (root mean square, and 0.64 at worst), and the change from one channel to another 0.13 eV off, while three monolayer transistors' electron barriers (Xing et al. and Liu et al.) were 0.16 to 0.63 eV under the calculated ones. The change from one contact to another is much less sure: in those spectra it was 0.23 eV off, no better than predicting no change (0.20), and in devices, mostly of thicker flakes that were calculated as one sheet, it was 0.34 eV off against 0.42, a gain that rests on one laboratory's series, with only 5 of 14 large calculated changes measured at half their size or more. One more measured contact gave no result, as its relaxation didn't settle. A later comparison, with one spectrum each of MoSSe, WSSe, PtTe₂, phosphorene, arsenene and PbI₂ (such as that of Sakano et al.), was worse: their hole barriers were 0.38 eV off (0.73 for phosphorene), and a change of channel 0.41 eV, against 0.73 for predicting none. Beyond those, only the dichalcogenides of Mo and W, PtSe₂, InSe and GaSe were compared. The other properties, the metallic compounds and most of the other contacts weren't.", "properties": {"electron barrier": {"bar": "missed, with an error of 0.23 eV in a change of contact in spectra, against 0.20 for predicting no change, though it met the bar in devices and, over all the spectra, for a change of channel", "least_change_taken_as_resolved": "0.45 eV"}, "hole barrier": {"bar": "missed, with an error of 0.23 eV in a change of contact in spectra, against 0.20 for predicting no change, though it met the bar in devices and, over all the spectra, for a change of channel", "least_change_taken_as_resolved": "0.45 eV"}}, "failed": {"a barrier's change between two contacts, against spectra": "an error in a change of 0.23 eV, against a bar of 0.40 and 0.20 for predicting no change, though it beat that against devices"}}, "limits": "This is an ideal, clean and static contact to an undoped sheet, unlike a metal that is evaporated straight onto one. The free sheet's edges are moved rigidly, which leaves out the contact's screening of the gap and the mixing of their states. Barriers read from transistors can be far lower. Only pure Fe, Co and Ni have spin, and no charge density wave is looked for, though a contact's free top layer can relax into one. The sheet can shift one thin slab's work function by up to about 0.3 eV.", "notes": ["its edges are moved with the potential at its middle, so once carriers enter a band that lies on one side, the barriers can be off by about 0.3 eV"], "definitions": "The electron barrier is the sheet's conduction edge less the Fermi level, and the hole barrier the Fermi level less its valence edge. The spacing is between the two facing planes of atoms. The work of separation parts the two without letting either relax.", "free_sheet": {"structure": "Janus 2H", "lattice_A": [3.233, 3.233], "ionisation_energy_eV": 5.216, "electron_affinity_eV": 3.286}, "values": {"electron_barrier_eV": 1.968, "hole_barrier_eV": -0.038, "work_function_of_slab_underside_eV": 5.94, "vacuum_level_change_on_adding_sheet_eV": 0.02, "rigid_work_of_separation_J_per_m2": 0.297, "spacing_between_outer_planes_A": 3.382}, "cells": [{"contact_thickness": "2 layers", "contact_strains": [-0.0034, -0.0034], "area_A2": 190.09, "weight": 1, "values": {"electron_barrier_eV": 1.968, "hole_barrier_eV": -0.038, "work_function_of_slab_underside_eV": 5.94, "vacuum_level_change_on_adding_sheet_eV": 0.02, "rigid_work_of_separation_J_per_m2": 0.297, "spacing_between_outer_planes_A": 3.382}, "largest_force_eV_per_A": 0.014, "structure_from_learned_potential": {"cell_A": [[-4.849, 13.999, 0.0], [-9.699, -11.199, 0.0], [0.0, 0.0, 29.395]], "symbols": ["W", "S", "Se", "W", "S", "Se", "W", "S", "Se", "W", "S", "Se", "W", "S", "Se", "W", "S", "Se", "W", "S", "Se", "W", "S", "Se", "W", "S", "Se", "W", "S", "Se", "W", "S", "Se", "W", "S", "Se", "W", "S", "Se", "W", "S", "Se", "W", "S", "Se", "W", "S", "Se", "W", "S", "Se", "W", "S", "Se", "W", "S", "Se", "W", "S", "Se", "W", "S", "Se", "S", "S", "S", "S", "S", "S", "S", "S", "S", "S", "S", "S", "S", "S", "S", "S", "S", "S", "S", "Ti", "Ti", "Ti", "Ti", "Ti", "Ti", "Ti", "Ti", "Ti", "Ti", "Ti", "Ti", "Ti", "Ti", "Ti", "Ti", "Ti", "Ti", "Ti", "S", "S", "S", "S", "S", "S", "S", "S", "S", "S", "S", "S", "S", "S", "S", "S", "S", "S", "S", "S", "S", "S", "S", "S", "S", "S", "S", "S", "S", "S", "S", "S", "S", "S", "S", "S", "S", "S", "Ti", "Ti", "Ti", "Ti", "Ti", "Ti", "Ti", "Ti", "Ti", "Ti", "Ti", "Ti", "Ti", "Ti", "Ti", "Ti", "Ti", "Ti", "Ti", "S", "S", "S", "S", "S", "S", "S", "S", "S", "S", "S", "S", "S", "S", "S", "S", "S", "S", "S"], "positions_A": [[-20.896, -7.246, 20.863], [-20.894, -5.379, 22.392], [-20.891, -5.381, 19.162], [-22.51, -4.448, 20.861], [-22.509, -2.582, 22.393], [-22.51, -2.582, 19.162], [-24.125, -1.647, 20.863], [-24.128, 0.219, 22.395], [-24.128, 0.217, 19.164], [-25.744, 1.149, 20.864], [-25.742, 3.018, 22.393], [-25.738, 3.012, 19.168], [-19.278, -4.447, 20.861], [-19.279, -2.582, 22.392], [-19.277, -2.58, 19.162], [-20.895, -1.649, 20.861], [-20.895, 0.219, 22.392], [-20.896, 0.224, 19.172], [-22.514, 1.155, 20.863], [-22.511, 3.02, 22.393], [-22.507, 3.02, 19.162], [-24.126, 3.952, 20.862], [-24.128, 5.819, 22.393], [-24.131, 5.823, 19.166], [-17.662, -1.65, 20.863], [-17.661, 0.218, 22.393], [-17.66, 0.211, 19.166], [-19.276, 1.153, 20.863], [-19.276, 3.019, 22.393], [-19.269, 3.018, 19.164], [-20.894, 3.95, 20.862], [-20.895, 5.817, 22.393], [-20.896, 5.813, 19.164], [-22.511, 6.75, 20.863], [-22.51, 8.619, 22.391], [-22.502, 8.618, 19.17], [-16.046, 1.153, 20.861], [-16.046, 3.018, 22.393], [-16.046, 3.019, 19.162], [-17.66, 3.954, 20.862], [-17.662, 5.82, 22.393], [-17.662, 5.824, 19.165], [-19.28, 6.752, 20.862], [-19.277, 8.618, 22.393], [-19.275, 8.615, 19.162], [-20.891, 9.553, 20.862], [-20.894, 11.418, 22.395], [-20.893, 11.42, 19.163], [-12.809, 1.154, 20.864], [-12.812, 3.019, 22.395], [-12.808, 3.017, 19.163], [-14.429, 3.948, 20.862], [-14.428, 5.818, 22.392], [-14.429, 5.814, 19.171], [-16.046, 6.753, 20.863], [-16.045, 8.619, 22.393], [-16.036, 8.621, 19.166], [-17.662, 9.55, 20.861], [-17.663, 11.417, 22.393], [-17.666, 11.418, 19.168], [-19.28, 12.353, 20.863], [-19.278, 14.22, 22.393], [-19.271, 14.224, 19.167], [-9.44, -7.795, 15.753], [-6.38, -6.327, 15.769], [-9.189, -4.411, 15.769], [-11.988, -2.494, 15.761], [-6.12, -2.943, 15.753], [-8.934, -1.023, 15.772], [-11.745, 0.898, 15.763], [-3.061, -1.458, 15.766], [-5.875, 0.45, 15.77], [-8.671, 2.365, 15.768], [-11.484, 4.282, 15.77], [0.003, 0.008, 15.771], [-2.802, 1.92, 15.769], [-5.61, 3.847, 15.769], [-8.428, 5.756, 15.756], [-2.555, 5.311, 15.768], [-5.358, 7.232, 15.772], [-8.165, 9.147, 15.77], [-5.105, 10.613, 15.762], [-8.33, -6.18, 14.339], [-5.265, -4.711, 14.339], [-8.076, -2.795, 14.342], [-10.882, -0.877, 14.342], [-5.011, -1.319, 14.341], [-7.82, 0.595, 14.346], [-10.628, 2.511, 14.343], [-1.948, 0.155, 14.344], [-4.757, 2.07, 14.347], [-7.564, 3.984, 14.343], [-10.375, 5.9, 14.34], [-8.584, -9.572, 14.342], [-1.696, 3.543, 14.341], [-4.502, 5.46, 14.345], [-7.31, 7.376, 14.343], [-11.137, -4.267, 14.341], [-4.246, 8.847, 14.341], [-7.053, 10.763, 14.342], [-13.692, 1.038, 14.341], [-10.296, -6.032, 12.93], [-7.231, -4.559, 12.929], [-10.037, -2.644, 12.931], [-12.846, -0.728, 12.931], [-6.977, -1.17, 12.932], [-9.783, 0.746, 12.932], [-12.591, 2.662, 12.931], [-3.914, 0.306, 12.933], [-6.718, 2.219, 12.934], [-9.528, 4.132, 12.932], [-7.486, -7.95, 12.93], [-0.849, 1.776, 12.932], [-3.659, 3.691, 12.934], [-6.465, 5.609, 12.933], [-9.272, 7.524, 12.93], [-3.402, 7.081, 12.932], [-6.21, 8.996, 12.931], [-4.166, -3.085, 12.93], [-5.955, 12.387, 12.931], [-9.444, -7.81, 9.834], [-6.381, -6.336, 9.834], [-9.188, -4.421, 9.834], [-11.996, -2.505, 9.834], [-6.126, -2.947, 9.834], [-8.933, -1.032, 9.834], [-11.741, 0.884, 9.834], [-3.063, -1.474, 9.834], [-5.87, 0.442, 9.834], [-8.678, 2.358, 9.834], [-11.486, 4.274, 9.834], [0.0, 0.0, 9.834], [-2.808, 1.916, 9.834], [-5.615, 3.831, 9.834], [-8.423, 5.747, 9.834], [-2.552, 5.305, 9.834], [-5.36, 7.221, 9.834], [-8.168, 9.136, 9.834], [-5.105, 10.61, 9.834], [-8.338, -6.189, 8.418], [-5.275, -4.716, 8.418], [-8.082, -2.8, 8.418], [-10.89, -0.884, 8.418], [-5.02, -1.326, 8.418], [-7.827, 0.589, 8.418], [-10.635, 2.505, 8.418], [-1.957, 0.147, 8.418], [-4.764, 2.063, 8.418], [-7.572, 3.979, 8.418], [-10.38, 5.894, 8.418], [-8.593, -9.578, 8.418], [-1.702, 3.537, 8.418], [-4.509, 5.452, 8.418], [-7.317, 7.368, 8.418], [-11.145, -4.274, 8.418], [-4.254, 8.842, 8.418], [-7.062, 10.757, 8.418], [-13.698, 1.032, 8.418], [-10.294, -6.042, 7.0], [-7.232, -4.568, 7.0], [-10.039, -2.652, 7.0], [-12.847, -0.737, 7.0], [-6.976, -1.179, 7.0], [-9.784, 0.737, 7.0], [-12.592, 2.652, 7.0], [-3.914, 0.295, 7.0], [-6.721, 2.21, 7.0], [-9.529, 4.126, 7.0], [-7.487, -7.958, 7.0], [-0.851, 1.768, 7.0], [-3.658, 3.684, 7.0], [-6.466, 5.6, 7.0], [-9.274, 7.515, 7.0], [-3.403, 7.073, 7.0], [-6.211, 8.989, 7.0], [-4.169, -3.095, 7.0], [-5.956, 12.378, 7.0]]}, "structure_after_dft": {"cell_A": [[-4.849, 13.999, 0.0], [-9.699, -11.199, 0.0], [0.0, 0.0, 29.395]], "symbols": ["W", "S", "Se", "W", "S", "Se", "W", "S", "Se", "W", "S", "Se", "W", "S", "Se", "W", "S", "Se", "W", "S", "Se", "W", "S", "Se", "W", "S", "Se", "W", "S", "Se", "W", "S", "Se", "W", "S", "Se", "W", "S", "Se", "W", "S", "Se", "W", "S", "Se", "W", "S", "Se", "W", "S", "Se", "W", "S", "Se", "W", "S", "Se", "W", "S", "Se", "W", "S", "Se", "S", "S", "S", "S", "S", "S", "S", "S", "S", "S", "S", "S", "S", "S", "S", "S", "S", "S", "S", "Ti", "Ti", "Ti", "Ti", "Ti", "Ti", "Ti", "Ti", "Ti", "Ti", "Ti", "Ti", "Ti", "Ti", "Ti", "Ti", "Ti", "Ti", "Ti", "S", "S", "S", "S", "S", "S", "S", "S", "S", "S", "S", "S", "S", "S", "S", "S", "S", "S", "S", "S", "S", "S", "S", "S", "S", "S", "S", "S", "S", "S", "S", "S", "S", "S", "S", "S", "S", "S", "Ti", "Ti", "Ti", "Ti", "Ti", "Ti", "Ti", "Ti", "Ti", "Ti", "Ti", "Ti", "Ti", "Ti", "Ti", "Ti", "Ti", "Ti", "Ti", "S", "S", "S", "S", "S", "S", "S", "S", "S", "S", "S", "S", "S", "S", "S", "S", "S", "S", "S"], "positions_A": [[-20.895, -7.244, 20.792], [-20.892, -5.378, 22.32], [-20.892, -5.378, 19.089], [-22.508, -4.446, 20.792], [-22.508, -2.58, 22.32], [-22.508, -2.58, 19.089], [-24.123, -1.646, 20.792], [-24.126, 0.22, 22.321], [-24.128, 0.219, 19.089], [-25.743, 1.15, 20.793], [-25.739, 3.018, 22.321], [-25.738, 3.014, 19.097], [-19.276, -4.446, 20.792], [-19.277, -2.58, 22.32], [-19.278, -2.58, 19.09], [-20.893, -1.646, 20.792], [-20.894, 0.222, 22.321], [-20.896, 0.225, 19.102], [-22.513, 1.156, 20.792], [-22.509, 3.022, 22.321], [-22.507, 3.023, 19.09], [-24.124, 3.955, 20.791], [-24.128, 5.821, 22.321], [-24.131, 5.825, 19.093], [-17.66, -1.65, 20.792], [-17.659, 0.218, 22.321], [-17.661, 0.213, 19.093], [-19.274, 1.154, 20.794], [-19.273, 3.02, 22.321], [-19.269, 3.02, 19.093], [-20.89, 3.95, 20.792], [-20.894, 5.817, 22.321], [-20.897, 5.814, 19.094], [-22.51, 6.752, 20.794], [-22.507, 8.621, 22.321], [-22.503, 8.621, 19.102], [-16.045, 1.154, 20.791], [-16.044, 3.02, 22.321], [-16.047, 3.021, 19.09], [-17.658, 3.957, 20.792], [-17.661, 5.823, 22.321], [-17.662, 5.826, 19.093], [-19.279, 6.753, 20.792], [-19.275, 8.619, 22.321], [-19.275, 8.616, 19.09], [-20.888, 9.556, 20.792], [-20.893, 11.421, 22.321], [-20.893, 11.422, 19.088], [-12.806, 1.154, 20.793], [-12.809, 3.02, 22.321], [-12.808, 3.019, 19.089], [-14.427, 3.948, 20.793], [-14.426, 5.818, 22.321], [-14.428, 5.815, 19.102], [-16.044, 6.755, 20.793], [-16.041, 8.621, 22.321], [-16.037, 8.622, 19.092], [-17.659, 9.551, 20.791], [-17.663, 11.418, 22.321], [-17.667, 11.419, 19.097], [-19.279, 12.356, 20.793], [-19.276, 14.223, 22.321], [-19.273, 14.226, 19.096], [-9.439, -7.804, 15.698], [-6.378, -6.337, 15.715], [-9.189, -4.421, 15.72], [-11.986, -2.505, 15.706], [-6.12, -2.954, 15.699], [-8.931, -1.03, 15.715], [-11.744, 0.89, 15.707], [-3.058, -1.465, 15.71], [-5.878, 0.443, 15.714], [-8.67, 2.35, 15.71], [-11.482, 4.271, 15.719], [0.002, -0.001, 15.715], [-2.803, 1.906, 15.714], [-5.607, 3.839, 15.712], [-8.429, 5.746, 15.7], [-2.559, 5.303, 15.711], [-5.357, 7.22, 15.715], [-8.164, 9.139, 15.719], [-5.106, 10.602, 15.708], [-8.333, -6.186, 14.292], [-5.271, -4.719, 14.291], [-8.084, -2.799, 14.303], [-10.888, -0.885, 14.298], [-5.016, -1.325, 14.304], [-7.826, 0.588, 14.28], [-10.633, 2.508, 14.299], [-1.954, 0.148, 14.281], [-4.763, 2.063, 14.308], [-7.57, 3.976, 14.305], [-10.382, 5.895, 14.29], [-8.591, -9.582, 14.303], [-1.702, 3.538, 14.304], [-4.509, 5.453, 14.28], [-7.312, 7.37, 14.304], [-11.141, -4.276, 14.298], [-4.253, 8.842, 14.298], [-7.063, 10.756, 14.298], [-13.696, 1.032, 14.297], [-10.294, -6.04, 12.89], [-7.232, -4.568, 12.888], [-10.035, -2.654, 12.89], [-12.845, -0.737, 12.89], [-6.974, -1.182, 12.889], [-9.785, 0.737, 12.888], [-12.59, 2.654, 12.89], [-3.916, 0.296, 12.889], [-6.715, 2.213, 12.89], [-9.527, 4.123, 12.89], [-7.484, -7.96, 12.888], [-0.847, 1.77, 12.89], [-3.656, 3.679, 12.889], [-6.467, 5.6, 12.889], [-9.27, 7.516, 12.888], [-3.4, 7.075, 12.888], [-6.21, 8.987, 12.89], [-4.164, -3.094, 12.89], [-5.952, 12.376, 12.888], [-9.444, -7.81, 9.949], [-6.381, -6.336, 9.949], [-9.188, -4.421, 9.949], [-11.996, -2.505, 9.949], [-6.126, -2.947, 9.949], [-8.933, -1.032, 9.949], [-11.741, 0.884, 9.949], [-3.063, -1.474, 9.949], [-5.87, 0.442, 9.949], [-8.678, 2.358, 9.949], [-11.486, 4.274, 9.949], [0.0, 0.0, 9.949], [-2.808, 1.916, 9.949], [-5.615, 3.831, 9.949], [-8.423, 5.747, 9.949], [-2.552, 5.305, 9.949], [-5.36, 7.221, 9.949], [-8.168, 9.136, 9.949], [-5.105, 10.61, 9.949], [-8.338, -6.189, 8.54], [-5.275, -4.716, 8.54], [-8.082, -2.8, 8.54], [-10.89, -0.884, 8.54], [-5.02, -1.326, 8.54], [-7.827, 0.589, 8.54], [-10.635, 2.505, 8.54], [-1.957, 0.147, 8.54], [-4.764, 2.063, 8.54], [-7.572, 3.979, 8.54], [-10.38, 5.894, 8.54], [-8.593, -9.578, 8.54], [-1.702, 3.537, 8.54], [-4.509, 5.452, 8.54], [-7.317, 7.368, 8.54], [-11.145, -4.274, 8.54], [-4.254, 8.842, 8.54], [-7.062, 10.757, 8.54], [-13.698, 1.032, 8.54], [-10.294, -6.042, 7.128], [-7.232, -4.568, 7.128], [-10.039, -2.652, 7.128], [-12.847, -0.737, 7.128], [-6.976, -1.179, 7.128], [-9.784, 0.737, 7.128], [-12.592, 2.652, 7.128], [-3.914, 0.295, 7.128], [-6.721, 2.21, 7.128], [-9.529, 4.126, 7.128], [-7.487, -7.958, 7.128], [-0.851, 1.768, 7.128], [-3.658, 3.684, 7.128], [-6.466, 5.6, 7.128], [-9.274, 7.515, 7.128], [-3.403, 7.073, 7.128], [-6.211, 8.989, 7.128], [-4.169, -3.095, 7.128], [-5.956, 12.378, 7.128]]}}], "notes_on_the_results": {"notes": ["the sheet is polar, so its ionisation energy and affinity are those of the side that faces the contact; on the free sheet's far side the vacuum level differs from that side's by +0.71 eV, in r²SCAN", "in the slab's own method the sheet's valence edge lies at −0.06 eV from the Fermi level, so with 0.1 eV of smearing holes enter that band and hold the Fermi level there; the hole barrier uses HSE06's edge with its spin–orbit shift, which lies at +0.10 eV from that one"]}, "run_times": ["starting structure from the learned potential PET-MAD (177 atoms): 47 s on 16 vCPUs (AMD EPYC).", "r²SCAN+rVV10 relaxation in our DFT code (177 atoms): 1,393 s on 60 vCPUs (Intel Xeon).", "r²SCAN+rVV10 single point in our DFT code (177 atoms): 245 s on 60 vCPUs (AMD EPYC).", "r²SCAN+rVV10 single points on the whole and its two parts in our DFT code (177 atoms): 612 s on 60 vCPUs (AMD EPYC)."]}